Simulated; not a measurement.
{"formula": "PuCoC2", "space_group": "Amm2", "property": "relaxed structure and formation energy", "method": {"name": "r²SCAN", "program": "dft", "known_error": "On compounds of Pa to Cm in our tests, with or without rVV10, it missed over 50 measured formation enthalpies by 0.07 to 0.08 eV per atom and 147 volumes by 2.2% on average."}, "notes": ["A learned potential took the relaxation's first steps, and DFT finished it. No distortion of lower symmetry was looked for, except any that an order of spins or orbitals brings, so the crystal may be unstable against one.", "The hull is built from a list of measured and predicted phases of these elements, in the same method. Most of those were relaxed by a learned potential and then loosely by DFT, which in a few left the potential's cell as it was.", "In our tests the cohesive energies of 22 transition metals missed by 0.4 eV per atom on average, and a compound carries its elements' errors in proportion.", "In our tests the cohesive energies of Th to Cm missed by up to 1 eV per atom.", "The density takes Pu's mass number as 244.", "The states at the Fermi level are averaged over about 0.1 eV.", "A real form can lie above another if it is made at high pressure or temperature. DFT can also misrank two forms, as r²SCAN puts rutile above anatase, and hcp Co above bcc.", "r²SCAN puts the magnetic metals Cr, Fe and Co too low in energy beside many of their compounds, so one that has been made can seem unstable, most of all where that element is among its competing phases. In our tests, the formation energies of CoSb, Co₂P, Zr₂Co, HfCo₂, FeGe, FeSi and Cr₃Si lay about 0.1 to 0.2 eV per atom above measured ones, but those of Pt's alloys with Cr or Fe (CrPt₃, FePt, FePt₃ and Fe₃Pt) lay about as far below.", "A partly filled 5f shell has several states in r²SCAN, and a calculation can end in one that is up to 0.1 eV per atom above the lowest, with another gap and another ranking of the magnetic orders. In our tests, r²SCAN's volumes for metals with moments on plutonium ran from 6% too small to 10% too large.", "The moments on plutonium are the spins alone, without the orbital moment, which opposes the spin and is usually as large or larger. The real moments on plutonium, and their order, may be quite different, and in many such metals they vanish. With five 5f electrons plutonium's real moment is about 1 μB at most, and with six it is zero, so a larger spin here doesn't mean a larger real moment.", "Plutonium has no stable isotope, so this crystal is radioactive.", "DFT can miss strong correlation in the 5f bands of plutonium, so the real states at the Fermi level may be quite different.", "r²SCAN can give a metal moments that are too large, or that the real one lacks, and can choose the wrong order."], "caution": "Some of these results are doubtful; see the notes after them.", "values": {"formation_energy_eV_per_atom": -0.224, "energy_above_hull_meV_per_atom": 6, "cohesive_energy_eV_per_atom": 6.02, "band_gap_eV": 0.0, "states_at_fermi_level_per_eV_per_atom": 0.32, "unenhanced_sommerfeld_coefficient_mJ_per_K2_per_mol_of_atoms": 0.75, "density_g_per_cm3": 11.04, "volume_Å3_per_atom": 12.3, "magnetic_order": "antiferromagnetic", "kind_of_order_is_decided_in_this_method": true, "net_moment_μB_per_formula_unit": 0.0, "formation_energy_with_spin_orbit_eV_per_atom": -0.224, "band_gap_with_spin_orbit_eV": 0.0, "states_at_fermi_level_with_spin_orbit_per_eV_per_atom": 0.7, "dimensions_of_bonding": 3, "is_polar": true, "nearest_neighbours_Å": {"C–C": 1.4, "Co–C": 1.94, "Pu–C": 2.66}, "neighbours": {"Pu": "8 C (4 at 2.66 and 4 at 2.68 Å) and 6 Co (2 at 2.91 and 4 at 3.00 Å)", "Co": "4 C at 1.94 Å and 6 Pu (2 at 2.91 and 4 at 3.00 Å)", "C": "1 C at 1.40 Å, 2 Co at 1.94 Å and 4 Pu (2 at 2.66 and 2 at 2.68 Å)"}, "shortest_distances_of_other_pairs_Å": {"Pu–Pu": 3.67, "Co–Co": 3.67}, "lowest_mixture_of_other_formulas": [{"formula": "PuC2", "space_group": "C2/m", "share_of_atoms": 0.75, "formation_energy_eV_per_atom": -0.261, "structure_is_from": "the Materials Project"}, {"formula": "Co", "share_of_atoms": 0.25}], "energy_above_that_mixture_meV_per_atom": -28}, "structure": {"cell": {"a": 3.672, "b": 4.561, "c": 5.873}, "sites": [["Pu", "2a", 0, 0, 0], ["Co", "2b", 0.5, 0, 0.3854], ["C", "4e", 0.5, 0.1534, 0.6937]], "relaxed_in": "r²SCAN", "before_relaxation": {"source": "a calculated one from the Materials Project", "space_group": "Amm2", "cell": {"a": 3.667, "b": 4.538, "c": 5.919}, "sites": [["Pu", "2a", 0, 0, 0], ["Co", "2b", 0.5, 0, 0.384], ["C", "4e", 0.5, 0.1536, 0.6918]]}}, "notes_on_the_results": {"notes": ["The values with spin–orbit coupling rest on a further run, with no atom moved and the spins started along c. All the others leave it out. With Pa to Cm we haven't tested the coupling's effect on the formation energy, which can differ much between functionals. The coupling's change in the states at the Fermi level is so large that it may come from a sharp peak in the density of states, and is then unreliable.", "The formation energy is relative to distorted δ-Pu (not its usual form, antiferromagnetic in r²SCAN, unlike the real metal), ferromagnetic fcc Co (lower in r²SCAN than its usual form) and graphite.", "The crystal lies 6 meV per atom above another structure of this formula, one built by analogy with a form of CeCoC₂, in space group Cc. That structure has a formation energy of −0.230 eV per atom and 12.4 Å³ per atom, and is listed with 8 atoms in its primitive cell. On its own mesh of k-points, that structure's gap is zero in r²SCAN.", "The relaxed crystal is itself among the listed phases, one from the Materials Project, and the Materials Project or the COD lists a sample in its space group."]}, "run_times": {"relaxation_and_ground_state": ["r²SCAN single point, 6 runs (spin-polarised): from 17 s (4 atoms, 180 k-points) to 62 s (4 atoms, 1,152 k-points, light settings) on 4 vCPUs (AMD EPYC), summing to 4.5 min.", "r²SCAN single point, 6 runs (spin-polarised): from 25 s (16 atoms, 288 k-points, light settings) to 2.0 min (8 atoms, 576 k-points, light settings) on 16 vCPUs (AMD EPYC), summing to 5.2 min.", "r²SCAN relaxation, 4 runs (spin-polarised): from 56 s (8 atoms, 400 k-points, 6 steps) to 2.4 min (4 atoms, 4,050 k-points, 5 steps) on 16 vCPUs (AMD EPYC), summing to 6.4 min.", "r²SCAN single point with band energies (8 atoms, 980 k-points, bands at 380 k-points, spin-polarised): 2.3 min on 16 vCPUs (Intel Xeon).", "r²SCAN single point with density of states (8 atoms, 180 k-points, 1,440-point k-mesh for the density of states, spin-polarised): 18 s on 16 vCPUs (AMD EPYC).", "r²SCAN+SOC single point with density of states (8 atoms, 180 k-points, 1,440-point k-mesh for the density of states): 74 s on 16 vCPUs (AMD EPYC).", "Together these used 4.4 vCPU-hours."]}}